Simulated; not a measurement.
{"formula": "YNi2Ga", "space_group": "Pmma", "property": "relaxed structure and formation energy", "method": {"name": "r²SCAN", "program": "dft", "known_error": "On alloys and other crystals with few anions or none in our tests, it missed measured formation enthalpies by 0.05 eV per atom and volumes by 1.5% on average. Its competing phases and elements may have used any of our builds. Put on one zero, their energies agreed within 0.13 meV per atom in nine of ten, but about one magnetic run in fifty ended in another state."}, "notes": ["A learned potential took the relaxation's first steps, and DFT finished it. No distortion of lower symmetry was looked for, except any that an order of spins or orbitals brings, so the crystal may be unstable against one.", "The hull is built from a list of measured and predicted phases of these elements, in the same method. Most of those were relaxed by a learned potential and then loosely by DFT, which in a few left the potential's cell as it was.", "In our tests the cohesive energies of 22 transition metals missed by 0.4 eV per atom on average, and a compound carries its elements' errors in proportion.", "The states at the Fermi level are averaged over about 0.1 eV.", "A label such as Ni1 counts that element's sites, in the structure's order.", "The formation energy is relative to hcp Y (ferromagnetic in r²SCAN, unlike the real metal; the moments lower that metal by about 40 meV per Y atom), ferromagnetic fcc Ni and α-Ga."], "values": {"formation_energy_eV_per_atom": -0.552, "energy_above_hull_meV_per_atom": 10, "cohesive_energy_eV_per_atom": 4.62, "band_gap_eV": 0.0, "states_at_fermi_level_per_eV_per_atom": 0.51, "unenhanced_sommerfeld_coefficient_mJ_per_K2_per_mol_of_atoms": 1.2, "density_g_per_cm3": 7.15, "volume_Å3_per_atom": 16.03, "magnetic_order": "none", "dimensions_of_bonding": 3, "is_polar": false, "nearest_neighbours_Å": {"Ni–Ga": 2.38, "Ni–Ni": 2.48, "Y–Ni": 2.73}, "neighbours": {"Y": "7 Ni (2 at 2.73, 1 at 2.74 and 4 at 3.02 Å), 6 Ga (2 at 3.12 and 4 at 3.19 Å) and 2 Y at 3.67 Å", "Ni1": "6 Ni (4 at 2.48 and 2 at 2.50 Å), 2 Ga at 2.51 Å and 4 Y at 3.02 Å [distorted icosahedron]", "Ni2": "2 Ga at 2.38 Å, 4 Ni at 2.48 Å and 3 Y (2 at 2.73 and 1 at 2.74 Å)", "Ga": "4 Ni (2 at 2.38 and 2 at 2.51 Å) and 6 Y (2 at 3.12 and 4 at 3.19 Å)"}, "shortest_distances_of_other_pairs_Å": {"Ga–Ga": 3.31}, "lowest_mixture_of_other_formulas": [{"formula": "YNiGa", "space_group": "Pnma", "share_of_atoms": 0.5, "formation_energy_eV_per_atom": -0.658, "structure_is_from": "the Materials Project"}, {"formula": "YNi4Ga", "space_group": "Cmmm", "share_of_atoms": 0.5, "formation_energy_eV_per_atom": -0.466, "structure_is_by_analogy": true}], "energy_above_that_mixture_meV_per_atom": 10}, "structure": {"cell": {"a": 5, "b": 3.938, "c": 6.512}, "sites": [["Y", "2e", 0.25, 0, 0.294], ["Ni", "2b", 0, 0.5, 0], ["Ni", "2e", 0.25, 0, 0.8728], ["Ga", "2f", 0.25, 0.5, 0.6661]], "relaxed_in": "r²SCAN", "before_relaxation": {"source": "a calculated one from the Alexandria database", "space_group": "Pmma", "cell": {"a": 5.048, "b": 3.974, "c": 6.55}, "sites": [["Y", "2e", 0.25, 0, 0.2939], ["Ni", "2b", 0, 0.5, 0], ["Ni", "2e", 0.25, 0, 0.8706], ["Ga", "2f", 0.25, 0.5, 0.6608]]}}, "notes_on_the_results": {"notes": ["Another structure of this formula, one from OQMD in space group P6_3/mmc, lies 1 meV per atom above the crystal, which counts as a tie, and its volume is about 2% larger.", "No lower state came from starting with parallel or opposed spins."]}, "run_times": {"relaxation_and_ground_state": ["The learned potential PET-OMat, first guess at the structure, which DFT may not use (8 atoms): 13 s on 4 vCPUs (AMD EPYC).", "r²SCAN single point, 8 runs (8 atoms): from 7 s (72 k-points, spin-polarised) to 30 s (240 k-points, spin-polarised, light settings) on 4 vCPUs (AMD EPYC), summing to 2.3 min.", "r²SCAN single point, 3 runs (16 atoms, 120 k-points, spin-polarised, light settings): 14 to 27 s each on 16 vCPUs, summing to 56 s.", "r²SCAN relaxation (8 atoms, 280 k-points, 6 steps): 9 s on 16 vCPUs (AMD EPYC).", "r²SCAN single point with band energies (8 atoms, 350 k-points, bands at 290 k-points): 9 s on 16 vCPUs (AMD EPYC).", "Together these used 30 vCPU-minutes."]}}